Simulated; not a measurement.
{"formula": "Ce3ScHf2P6", "space_group": "C2/m", "property": "plasma frequency and Fermi velocity", "method": {"name": "r²SCAN", "program": "The DFT code and BoltzTraP2 26.3.1", "known_error": "In our tests on 28 metals, its plasma frequencies missed the measured ones by 13% in the median and were mostly too high, most of all in the magnets Fe and FeSn, at 1.7 and 2.6 times the measured."}, "notes": ["These are the figures of the magnetic order that is given, and can change much with that order.", "Where Ce's 4f states lie at the Fermi level, their correlation can make the real velocity and plasma frequency far lower.", "The remaining notes are on the crystal's structure and ground state.", "r²SCAN leaves the 4f electron of trivalent Ce at the Fermi level, which can make an insulator a metal. A partly filled 4f shell has several states in r²SCAN, and a calculation can end in one that is up to 0.1 eV per atom above the lowest.", "r²SCAN can give a metal moments that are too large, or that the real one lacks, and can choose the wrong order."], "caution": "Some of these results are doubtful; see the notes after them.", "values": {"plasma_frequency_eV": null, "rms_fermi_velocity_1e5_m_per_s": null, "resistivity_times_mean_free_path_1e-16_ohm_m2": null}, "structure": {"cell": {"a": 6.78, "b": 11.744, "c": 6.878, "beta": 109.19}, "sites": [["Ce", "2a", 0, 0, 0], ["Ce", "4g", 0, 0.3347, 0], ["Sc", "2d", 0, 0.5, 0.5], ["Hf", "4h", 0, 0.1669, 0.5], ["P", "4i", 0.2371, 0, 0.7205], ["P", "8j", 0.2423, 0.3318, 0.7221]], "relaxed_in": "r²SCAN", "starting_structure": "a calculated one from the Alexandria database"}, "ground_state": {"method": "r²SCAN", "program": "dft", "energy_above_hull_meV_per_atom": 18, "magnetic_order": "antiferromagnetic", "kind_of_order_is_decided_in_this_method": false}, "notes_on_the_results": {"notes": ["The sums over the Fermi surface are at 300 K, without spin–orbit coupling. The plasma frequency is Drude's, unscreened. All electrons are taken to have one mean free path λ, which isn't calculated. Correlations that make electrons heavier are left out. The figures below failed a check, so they are only a guide, and aren't given as values.", "The plasma frequency is 2.69 eV at 7° from the normal to the bc plane, 2.41 along b and 2.22 at 7° from c, with a root mean square of 2.45. The root-mean-square velocity is 2.73 × 10⁵ m/s. On their own k-mesh, these sums have 0.66 states per eV and atom at the Fermi level.", "The resistivity times λ is 22.8 × 10⁻¹⁶ Ω m² at 3° from the normal to the bc plane, 28.9 along b and 32.4 at 3° from c, with a harmonic mean of 27.4.", "These figures fail our check of the slopes at some points, where the interpolated ones are about 6% too shallow.", "The remaining notes are on the crystal's structure and ground state.", "The magnetic order is undecided, since the lowest states are too close to rank with confidence."]}, "run_times": {"this_property": ["r²SCAN single point with band energies, with its SCF unconverged, 33 runs (24 atoms, 256 k-points, spin-polarised): from 4.7 min (bands at 429 k-points) to 12 min (bands at 428 k-points) on 16 vCPUs, summing to 4.6 h.", "r²SCAN single point with band energies, 11 runs (24 atoms, 256 k-points, spin-polarised): from 3.5 min (bands at 47 k-points) to 9.5 min (bands at 428 k-points) on 32 vCPUs, summing to 67 min.", "r²SCAN single point with band energies, 22 runs (24 atoms, 256 k-points, spin-polarised): from 8.3 min (bands at 320 k-points) to 32 min (bands at 299 k-points) on 16 vCPUs (Intel Xeon), summing to 4.6 h.", "BoltzTraP2, band interpolation and Boltzmann transport, 5 runs (24 atoms, 22 bands): from 4 s (47 irreducible k-points) to 35 s (2,542 irreducible k-points) on 4 vCPUs (AMD EPYC), summing to 58 s.", "BoltzTraP2, band interpolation and Boltzmann transport (24 atoms, 22 bands, 6,852 irreducible k-points): 4.9 min on 32 vCPUs (AMD EPYC).", "Together these used 187 vCPU-hours."]}}